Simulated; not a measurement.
{"formula": "LiSnN", "space_group": "C2/m", "property": "plasma frequency and Fermi velocity", "method": {"name": "r²SCAN+rVV10", "program": "The DFT code and BoltzTraP2 26.3.1", "known_error": "In our tests on 28 metals, its plasma frequencies missed the measured ones by 13% in the median and were mostly too high, most of all in the magnets Fe and FeSn, at 1.7 and 2.6 times the measured."}, "notes": ["BoltzTraP2 interpolated the bands from 1897 irreducible k-points. The sums over the Fermi surface are at 300 K, without spin–orbit coupling. The plasma frequency is Drude's, unscreened. All electrons are taken to have one mean free path λ, which isn't calculated. Correlations that make electrons heavier are left out."], "caution": "Some of these results are doubtful; see the notes after them.", "values": {"plasma_frequency_eV": 0.67, "rms_fermi_velocity_1e5_m_per_s": 2.63, "resistivity_times_mean_free_path_1e-16_ohm_m2": 356, "lowest_plasma_frequency_eV": 0.48, "highest_plasma_frequency_eV": 0.94, "resistivity_times_mean_free_path_along_best_axis_1e-16_ohm_m2": 186, "resistivity_times_mean_free_path_along_worst_axis_1e-16_ohm_m2": 790}, "structure": {"cell": {"a": 10.877, "b": 3.217, "c": 5.551, "beta": 115.27}, "sites": [["Li", "4i", 0.1659, 0, 0.3497], ["Sn", "4i", 0.3854, 0, 0.1875], ["N", "4i", 0.235, 0, 0.757]], "relaxed_in": "r²SCAN+rVV10", "starting_structure": "a calculated one from the Alexandria database"}, "ground_state": {"method": "r²SCAN+rVV10", "program": "dft", "energy_above_hull_meV_per_atom": 49, "magnetic_order": "none"}, "notes_on_the_results": {"notes": ["The plasma frequency is 0.94 eV along c, 0.50 normal to the bc plane and 0.48 along b, with a root mean square of 0.67. On their own k-mesh, these sums have 0.036 states per eV and atom at the Fermi level.", "The resistivity times λ is 186 × 10⁻¹⁶ Ω m² at 2° from c, 563 along b and 790 at 2° from the normal to the bc plane, with a harmonic mean of 356.", "In this method it has few carriers, whose number rests on a slight overlap of the bands, so these figures are only rough.", "The remaining notes are on the crystal's structure and ground state.", "The ground state's bands, in r²SCAN+rVV10, touch or overlap only slightly, and that functional can close a real gap."]}, "run_times": {"this_property": ["r²SCAN+rVV10 single point with band energies, 5 runs (6 atoms, 525 k-points): from 8 s (bands at 320 k-points) to 19 s (bands at 1,897 k-points) on 16 vCPUs (Intel Xeon), summing to 55 s.", "BoltzTraP2, band interpolation and Boltzmann transport, 3 runs (6 atoms, 2 bands): from 3 s (262 irreducible k-points) to 13 s (1,897 irreducible k-points) on 4 vCPUs (AMD EPYC), summing to 20 s.", "Together these used 16 vCPU-minutes."]}}